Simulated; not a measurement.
{"formula": "C6H16Cl6N4O4Re", "space_group": "P-1", "property": "relaxed structure and formation energy", "method": {"name": "r²SCAN+rVV10", "program": "dft", "known_error": "On molecular and organic crystals with hydrogen in our tests, none with a Hubbard U, it put 14 formation energies 0.1 eV per atom below their measured enthalpies, and made volumes 5% too small, on average. Its competing phases and elements may have used any of our builds. Put on one zero, their energies agreed within 0.13 meV per atom in nine of ten, but about one magnetic run in fifty ended in another state."}, "notes": ["The values with spin–orbit coupling rest on a further run, with no atom moved and the spins started along c. All the others leave it out.", "The hull is built from a list of measured and predicted phases of these elements, in the same method. Most of those were relaxed by a learned potential and then loosely by DFT, which in a few left the potential's cell as it was.", "In our tests the cohesive energies of 22 transition metals missed by 0.4 eV per atom on average, and a compound carries its elements' errors in proportion.", "The formation energy leaves out zero-point energy, which matters with so much hydrogen, and in our tests those of compounds rich in N–H bonds lay 0.06 to 0.19 eV per atom below their measured enthalpies.", "The cohesive energy is relative to free atoms, and not to free molecules.", "An organic compound can lie far above the hull and still keep, since its bonds change only over high barriers.", "The groups are judged by their atoms' distances, and leave out bonds to metals.", "A label such as N1 counts that element's sites, in the structure's order.", "The formation energy is relative to N₂ molecules, H₂ molecules, hcp Re, graphite, O₂ molecules and Cl₂ molecules.", "Our list of phases has no other structure of this formula, so none was compared.", "Without a U, the gap in r²SCAN+rVV10 of a compound with moments on an open d shell can be several times too narrow.", "With spin–orbit coupling a gap in r²SCAN+rVV10 is usually too narrow, so it needn't be nearer the real one than the gap without.", "The magnetic orders were compared without spin–orbit coupling, which is strong on Re, and can change which is lowest.", "r²SCAN+rVV10 can choose the wrong magnetic order, or give one to a crystal that really has none."], "caution": "Some of these results are doubtful; see the notes after them.", "values": {"formation_energy_eV_per_atom": -0.628, "energy_above_hull_meV_per_atom": 139, "cohesive_energy_eV_per_atom": 4.14, "band_gap_eV": 2.02, "gap_is_direct": false, "least_direct_gap_eV": 2.53, "density_g_per_cm3": 2.38, "volume_Å3_per_atom": 11.45, "magnetic_order": "ferromagnetic", "kind_of_order_is_decided_in_this_method": false, "net_moment_μB_per_formula_unit": 3.0, "formation_energy_with_spin_orbit_eV_per_atom": -0.626, "band_gap_with_spin_orbit_eV": 1.82, "covalent_groups_of_non_metals_per_formula_unit": {"C6H8N4": 1, "H2O": 4}, "dimensions_of_bonding": 0, "is_polar": false, "nearest_neighbours_Å": {"H–O": 0.97, "N–H": 1.03, "H–C": 1.08, "N–C": 1.34, "H–Cl": 2.25, "Re–Cl": 2.35}, "neighbours": {"N1 and N2": "1 H at 1.03 to 1.04 Å and 2 C at 1.34 to 1.37 Å (C–N–C 109°)", "H1 and H6": "1 C at 1.08 Å", "H2 and H4": "1 O at 0.97 to 0.98 Å, facing 1 Cl at 2.25 to 2.43 Å (O–H···Cl 158 to 179°)", "H3 and H8": "1 O at 0.98 Å, facing 1 O at 1.78 to 1.91 Å (O–H···O 148 to 150°)", "H5 and H7": "1 N at 1.03 to 1.04 Å, facing 1 O at 1.69 to 1.75 Å (N–H···O 157 to 163°)", "Re": "6 Cl (2 at 2.35, 2 at 2.36 and 2 at 2.38 Å) [ReCl₆ octahedron]", "C1 and C2": "1 H at 1.08 Å, 1 C at 1.36 Å and 1 N at 1.36 to 1.37 Å (C–C–N 107°)", "C3": "2 N at 1.34 Å and 1 C at 1.43 Å", "O1 and O2": "2 H at 0.97 to 0.98 Å (107 to 108° apart)", "Cl1 and Cl3": "1 Re at 2.35 to 2.38 Å", "Cl2": "1 H at 2.25 Å (bonded to another atom) and 1 Re at 2.36 Å"}, "lowest_mixture_of_other_formulas": [{"formula": "NH4Cl", "space_group": "P-43m", "share_of_atoms": 0.486, "formation_energy_eV_per_atom": -0.706, "structure_is_from": "the Materials Project"}, {"formula": "(NH4)2ReCl6", "space_group": "Fm-3m", "share_of_atoms": 0.23, "formation_energy_eV_per_atom": -0.813, "structure_is_from": "the Materials Project"}, {"formula": "CO2", "space_group": "Pa-3", "share_of_atoms": 0.122, "formation_energy_eV_per_atom": -1.384, "structure_is_from": "the Materials Project"}, {"formula": "C", "share_of_atoms": 0.122}, {"formula": "ReO2", "space_group": "Pbcn", "share_of_atoms": 0.041, "formation_energy_eV_per_atom": -1.69, "structure_is_from": "the Materials Project"}], "energy_above_that_mixture_meV_per_atom": 139}, "measured": ["Measured at 100 K: a = 7.963 Å, b = 8.024 Å, c = 8.160 Å, α = 108.79°, β = 111.67° and γ = 99.61° (Martínez-Lillo et al., CrystEngComm, 2008; COD 7202198). The relaxed volume is 2.3% smaller. In the measured cell, the relaxed fractional coordinates put every atom but H within 0.10 Å of its measured place, and every H within 0.24 Å. A measured place of H is often rough, above all where it was found with X-rays, which hardly see H and put it too near the atom that it is bonded to.", "Measured: volume 11.73 Å³/atom (100 K, diffraction)."], "structure": {"cell": {"a": 7.846, "b": 7.964, "c": 8.155, "alpha": 108.5, "beta": 111.93, "gamma": 99.69}, "sites": [["N", "2i", 0.3157, 0.5976, 0.5468], ["N", "2i", 0.4639, 0.6712, 0.3907], ["H", "2i", 0.1409, 0.7762, 0.5265], ["H", "2i", 0.1716, 0.6028, 0.8796], ["H", "2i", 0.271, 0.4456, 0.8574], ["H", "2i", 0.2633, 0.1396, 0.792], ["H", "2i", 0.2879, 0.5593, 0.6475], ["H", "2i", 0.3265, 0.8651, 0.3181], ["H", "2i", 0.4453, 0.3135, 0.6721], ["H", "2i", 0.4749, 0.2753, 0.9407], ["Re", "1a", 0, 0, 0], ["C", "2i", 0.2466, 0.7261, 0.4893], ["C", "2i", 0.3391, 0.7717, 0.3897], ["C", "2i", 0.4485, 0.5643, 0.486], ["O", "2i", 0.2743, 0.5674, 0.8521], ["O", "2i", 0.3609, 0.2524, 0.8221], ["Cl", "2i", 0.0581, 0.0768, 0.3271], ["Cl", "2i", 0.066, 0.3189, 0.0551], ["Cl", "2i", 0.3293, 0.0292, 0.09]], "relaxed_in": "r²SCAN+rVV10", "before_relaxation": {"source": "a measured one from the Crystallography Open Database", "space_group": "P-1", "cell": {"a": 7.963, "b": 8.024, "c": 8.16, "alpha": 108.79, "beta": 111.67, "gamma": 99.61}, "sites": [["N", "2i", 0.3199, 0.5976, 0.5503], ["N", "2i", 0.4629, 0.67, 0.3917], ["H", "2i", 0.1597, 0.7731, 0.5194], ["H", "2i", 0.165, 0.594, 0.87], ["H", "2i", 0.254, 0.445, 0.856], ["H", "2i", 0.27, 0.135, 0.785], ["H", "2i", 0.286, 0.5467, 0.6161], ["H", "2i", 0.3194, 0.853, 0.3355], ["H", "2i", 0.4623, 0.3255, 0.6617], ["H", "2i", 0.468, 0.259, 0.929], ["Re", "1a", 0, 0, 0], ["C", "2i", 0.2505, 0.7258, 0.4935], ["C", "2i", 0.3388, 0.7703, 0.3929], ["C", "2i", 0.4487, 0.5646, 0.4866], ["O", "2i", 0.2621, 0.5581, 0.8442], ["O", "2i", 0.3628, 0.2452, 0.8184], ["Cl", "2i", 0.0597, 0.0798, 0.3272], ["Cl", "2i", 0.0694, 0.3156, 0.055], ["Cl", "2i", 0.3224, 0.0244, 0.0866]]}}, "notes_on_the_results": {"notes": ["DFT reaches this structure both by itself and after a learned potential has taken the relaxation's first steps. No distortion of lower symmetry was looked for, except any that an order of spins or orbitals brings, so the crystal may be unstable against one.", "Another state ties with parallel spins, which are shown by convention.", "The strongest bonds, judged by their lengths, form separate C₆H₈N₄, ReCl₆ and H₂O groups, and the shortest contact between those is H–O at 1.69 Å. Between atoms other than H it is O–O at 2.67 Å.", "The relaxed crystal is itself among the listed phases, and the Materials Project or the COD lists a sample in its space group.", "The magnetic order is undecided, since the lowest states are too close to rank with confidence. The spins lie 7.8 Å or more apart and hardly couple, so they would be paramagnetic at all but the lowest temperatures.", "The gap depends on the order: in r²SCAN+rVV10 and on the same k-points, another state, with opposed spins and no net moment, has a gap that is 0.06 eV wider.", "The band gap runs from the top of the valence bands at a point near k = (−0.03, 0.3, 0.32) in the majority spin to the bottom of the conduction bands at the zone-boundary point k = (0.5, 0.5, −0.5) in the other. The least direct gap within one spin lies at a point near k = (0.04, −0.27, 0.56). Here k is in the reciprocal axes of the conventional cell."]}, "run_times": {"relaxation_and_ground_state": ["The learned potential PET-MAD, first guess at the structure, which DFT may not use (37 atoms): 20 s on 4 vCPUs (AMD EPYC).", "r²SCAN+rVV10 single point, 17 runs: from 5 s (37 atoms, 3×3×3 k-mesh, light settings) to 71 s (37 atoms, 96 k-points, spin-polarised) on 16 vCPUs, summing to 4.0 min.", "r²SCAN+rVV10 relaxation, 7 runs (spin-polarised): from 26 s (37 atoms, 3×3×3 k-mesh, 12 steps) to 68 s (37 atoms, 3×3×3 k-mesh, 9 steps) on 16 vCPUs, summing to 4.8 min.", "r²SCAN+rVV10 single point with band energies, 3 runs (37 atoms, spin-polarised): from 16 s (3×3×3 k-mesh, bands at 20 k-points) to 55 s (96 k-points, bands at 60 k-points) on 16 vCPUs, summing to 2.0 min.", "r²SCAN+rVV10+SOC single point with band energies, 2 runs (37 atoms, 3×3×3 k-mesh): 23 s (bands at 20 k-points) and 60 s (with a search for the band edges over many further k-points) on 16 vCPUs.", "Together these used 3.3 vCPU-hours."]}}